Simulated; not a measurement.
{"formula": "TiO2", "space_group": "P2_1/c", "property": "electronic permittivity and Born charges", "method": {"name": "HSE06 perturbation theory, with the ions held, on the structure from r²SCAN", "program": "dft", "known_error": "In our tests of HSE06 on 19 crystals without moments, the electronic permittivity was typically 2% from the measured one, and at worst 35% too low."}, "notes": ["The indices and the reflectance, at normal incidence, hold well below the gap and above the vibrations, and the polarisability is by Clausius and Mossotti's relation. A single permittivity is a mean over directions, and the single index and the reflectance follow from the mean electronic permittivity. The principal indices are listed lowest first, and the birefringence is their spread.", "Tensors have x along a and y in the plane of a and b, and a Born tensor is that of the atom at its site's listed position, with a row for each direction of the field. An element's sites are numbered in the structure's order.", "The structure's stability wasn't tested in HSE06.", "The remaining notes are on the crystal's structure and ground state.", "The gap in r²SCAN is typically 20 to 30% too narrow, by our tests."], "values": {"electronic_permittivity": 6.08, "refractive_index": 2.47, "principal_refractive_indices": [2.399, 2.49, 2.507], "birefringence": 0.107, "reflectance_below_the_gap": 0.179, "electronic_polarisability_Å3_per_formula_unit": 4.36, "electronic_permittivity_tensor": [[6.14, 0, 0.16], [0, 6.28, 0], [0.16, 0, 5.82]], "born_charges_e": [{"site": "Ti", "mean": 5.41, "tensor": [[5.59, 0.49, 0.09], [0.31, 5.69, -0.06], [0.07, -0.41, 4.94]]}, {"site": "O1", "mean": -2.62, "tensor": [[-2.49, 0.53, -0.05], [0.49, -2.78, 0.5], [0.01, 0.33, -2.58]]}, {"site": "O2", "mean": -2.79, "tensor": [[-3.1, 1.45, -0.04], [1.73, -2.91, -0.79], [-0.08, -0.81, -2.36]]}]}, "measured": ["Measured on TiO2 (rutile, P42/mnm): electronic permittivity 7.37 (weighted mean over directions).", "Measured on TiO2 (rutile, P42/mnm): electronic permittivity 7.3 (square of refractive index).", "Measured on TiO2 (phase not stated): refractive index 2.586.", "Measured on TiO2 (anatase, I41/amd): refractive index 2.5.", "Measured on TiO2 (phase not stated): refractive index 2.7 (in the visible).", "Measured on TiO2 (rutile, P42/mnm): size of the birefringence 0.287 (at 589 nm).", "Measured on TiO2 (rutile, P42/mnm): size of the birefringence 0.28 (single crystal, synthetic)."], "structure": {"cell": {"a": 4.804, "b": 4.866, "c": 5.04, "beta": 99.87}, "sites": [["Ti", "4e", 0.223, 0.0545, 0.2855], ["O", "4e", 0.0537, 0.742, 0.5366], ["O", "4e", 0.4365, 0.1777, 0.6477]], "relaxed_in": "r²SCAN", "starting_structure": "a calculated one from the Materials Project"}, "ground_state": {"method": "r²SCAN", "program": "dft", "energy_above_hull_meV_per_atom": 41, "magnetic_order": "none"}, "notes_on_the_results": {"notes": ["The remaining notes are on the crystal's structure and ground state.", "The crystal lies 41 meV per atom above another structure of this formula, a measured one (COD 7206075) in space group I4_1/amd.", "Another structure of this formula, a measured one (COD 9001681) in space group P4_2/mnm, lies 27 meV per atom below the crystal."]}, "run_times": {"this_property": ["HSE06 single point (12 atoms, 36 k-points): 10 s on 16 vCPUs (AMD EPYC).", "HSE06 DFPT permittivity and Born charges with their ground state (12 atoms, 36 k-points): 4.0 min on 16 vCPUs (AMD EPYC).", "Together these used 66 vCPU-minutes."]}}